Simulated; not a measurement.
{"formula": "AsP", "space_group": "P2_1/m", "property": "electric field gradients and quadrupole couplings", "method": {"name": "r²SCAN+rVV10", "program": "dft", "known_error": "In our tests on 74 crystals, 83 quadrupole couplings of various elements lay typically 10% from the measured ones, and within 25% four times in five, though small ones can be far off."}, "notes": ["The gradients are for atoms at rest. Vzz is the tensor's principal value of largest size. A coupling is the size of eQVzz/h, for the isotope's tabulated quadrupole moment Q (Stone, IAEA, INDC(NDS)-0833, 2021)."], "caution": "Some of these results are doubtful; see the notes after them.", "structure": {"cell": {"a": 4.636, "b": 3.416, "c": 5.945, "beta": 90.6}, "sites": [["As", "2e", 0.1543, 0.25, 0.0879], ["P", "2e", 0.8736, 0.25, 0.4188]], "relaxed_in": "r²SCAN+rVV10", "starting_structure": "a calculated one from the Alexandria database"}, "values": {"sites": {"As": {"Vzz_1e21_V_per_m2": -9.45, "asymmetry": 0.4, "Vzz_axis": "along a", "isotope": "75As", "quadrupole_coupling_size_MHz": 71.1, "highest_NQR_line_MHz": 36.5}, "P": {"Vzz_1e21_V_per_m2": -6.92, "asymmetry": 0.18}}}, "ground_state": {"method": "r²SCAN+rVV10", "program": "dft", "energy_above_hull_meV_per_atom": 57, "magnetic_order": "none"}, "notes_on_the_results": {"notes": ["By Löwdin's projections, As's p orbital along the axis of Vzz holds 1.18 electrons, and the two across it 0.98 each on average. These counts move charge from anions to cations, so they compare only between sites with like neighbours, and to about 0.03 electron. In our tests such counts followed large changes of a gradient, but not always those of about 10%.", "At P, a coarser mesh of k-points may change the gradient by up to a quarter, or by 0.04 × 10²¹ V/m² where it is small.", "The remaining notes are on the crystal's structure and ground state.", "The crystal's relaxation moved far from the starting structure.", "Another structure of this formula, one from the Materials Project in space group C2/m, lies 32 meV per atom below the crystal.", "The ground state's bands, in r²SCAN+rVV10, touch or overlap only slightly, and that functional can close a real gap."]}, "run_times": {"this_property": ["r²SCAN+rVV10 single point with electric field gradients, 2 runs (4 atoms): 15 s (4,032 k-points) and 30 s (10,560 k-points) on 16 vCPUs (AMD EPYC).", "r²SCAN+rVV10 single point (4 atoms, 2,184 k-points): 11 s on 16 vCPUs (AMD EPYC).", "Together these used 15 vCPU-minutes."]}}